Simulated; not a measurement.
{"formula": "Rb4NaNp3S8", "space_group": "R-3m", "property": "Mössbauer parameters", "of": {"nucleus": "237Np"}, "method": {"name": "r²SCAN+rVV10", "program": "dft", "known_error": "In our tests its isomer shifts missed 6 measured ones by 6 mm/s on average, of a range of 92."}, "notes": ["The parameters are for atoms at rest. They are calculated with harder PAW data than usual. Velocities are for the γ ray of 59.54 keV. The coupling is eQVzz, for the ground level's tabulated quadrupole moment Q of +3886 mb (Stone, IAEA, INDC(NDS)-0833, 2021).", "The isomer shift is against NpAl₂, from the density at the nucleus by a straight line that is fitted to the measured shifts of 6 sites. So few sites, of which only one is in a metal, make the known error itself unsure. The one of Np(VI) was missed by 16 mm/s when it was left out of the fit. We haven't compared this nucleus's calculated couplings with measured ones.", "Spin–orbit coupling is left out, which can move the gradients at and beside Np. In our tests it moved some heavy elements' by next to nothing, and Bi's in Bi₂Se₃ by over half.", "The gradients are those of the magnetic state, whose order, uneven filling of the orbitals or slight distortion can give a site a gradient or an asymmetry that the structure's symmetry forbids.", "A range runs over a site's atoms, which the magnetic state makes differ.", "The remaining notes are on the crystal's structure and ground state.", "A partly filled 5f shell has several states in r²SCAN, and a calculation can end in one that is up to 0.1 eV per atom above the lowest, with another gap and another ranking of the magnetic orders.", "The ground state's moments on neptunium are the spins alone, without the orbital moments that spin–orbit coupling brings. The real moments on neptunium, and their order, may be quite different, or they may vanish.", "r²SCAN+rVV10 can give a metal moments that are too large, or that the real one lacks, and can choose the wrong order."], "caution": "The crystal's structure or ground state is in some doubt; see the notes after the results.", "structure": {"cell": {"a": 8.241, "c": 22.694}, "sites": [["Rb", "3a", 0, 0, 0], ["Rb", "9e", 0.5, 0, 0], ["Na", "3b", 0, 0, 0.5], ["Np", "9d", 0.5, 0, 0.5], ["S", "6c", 0, 0, 0.2322], ["S", "18h", 0.1577, 0.8423, 0.1026]], "relaxed_in": "r²SCAN+rVV10", "starting_structure": "a calculated one from the Alexandria database"}, "values": {"sites": {"Np": {"isomer_shift_mm_per_s": {"from": -1, "to": 9}, "quadrupole_coupling_mm_per_s": null}}}, "ground_state": {"method": "r²SCAN+rVV10", "program": "dft", "energy_above_hull_meV_per_atom": 14, "magnetic_order": "ferromagnetic", "kind_of_order_is_decided_in_this_method": false}, "notes_on_the_results": {"notes": ["At Np the calculation gives a quadrupole coupling eQVzz of +30.73 to +32.86 mm/s, from Vzz = +15.7 to +16.8 and η = 0.19 to 0.24, with Vzz in 10²¹ V/m².", "No quadrupole coupling is given as a value, since the f shell may be partly filled, and this calculation can't be relied on for which of its orbitals are filled.", "No hyperfine field is given, since at Np it usually comes mostly from the 5f electrons' orbital moment, which needs spin–orbit coupling.", "The remaining notes are on the crystal's structure and ground state.", "The magnetic order is undecided, since no other order was obtained on this structure.", "A distortion to a lower symmetry shifts atoms by up to 0.04 Å, which is averaged out in the structure that is given.", "The ground state's Fermi level lies about 0.2 eV above a gap of about 0.3 eV, with 1 electron between them for every 16 atoms. r²SCAN puts the filled 5f levels of neptunium too high and the empty ones too low, which can close a gap, and then makes its magnetic order unreliable.", "Spin–orbit coupling takes the ground state's density of states at the Fermi level from 0.25 to 0.33 per eV per atom."]}, "run_times": {"this_property": ["r²SCAN+rVV10 single point with electric field gradients, with its SCF unconverged, 4 runs (16 atoms, spin-polarised, 800 eV cutoff): from 15 min (6×6×6 k-mesh) to 90 min (420 k-points) on 16 vCPUs, summing to 3.7 h.", "r²SCAN+rVV10 single point with electric field gradients, 2 runs (16 atoms, spin-polarised, 800 eV cutoff): 38 min (6×6×6 k-mesh) and 71 min (420 k-points) on 32 vCPUs (Intel Xeon).", "Together these used 117 vCPU-hours."]}}